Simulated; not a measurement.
{"formula": "CuN3", "space_group": "I4_1/amd", "property": "vacancy", "of": {"defect": "N vacancy", "charge": 0}, "method": {"name": "r²SCAN+rVV10 supercell, relaxed in a fixed cell", "program": "dft", "known_error": "In 25 pure metals the vacancy's energy was 0.3 eV from the measured one on average and up to 1.1 eV off, and five vacancies other than O's in compounds with a gap were 0.2 to 1.1 eV too low; no alloy or metallic compound was checked, and of magnetic compounds only two oxides, whose O vacancies were 0.3 and 0.9 eV too high."}, "notes": ["Only the neutral defect was calculated, though in a crystal with a gap a charged one may cost less.", "An element's sites are numbered in the order in which the structure lists them.", "The remaining notes are on the crystal's structure and ground state.", "r²SCAN makes azides too stable beside N₂. So an azide can seem stable though the real one would release energy by giving off N₂."], "caution": "The crystal's structure or ground state is in some doubt; see the notes after the results.", "structure": {"origin_choice": 2, "cell": {"a": 7.915, "c": 5.811}, "sites": [["Cu", "8c", 0, 0, 0], ["N", "8d", 0, 0, 0.5], ["N", "16h", 0, 0.0653, 0.6824]], "relaxed_in": "r²SCAN+rVV10", "starting_structure": "a calculated one from the Materials Project"}, "values": {"formation_energy_with_its_atom_put_in_its_element_eV": null, "element_as": null, "change_of_net_moment_muB": null}, "ground_state": {"method": "r²SCAN+rVV10", "program": "dft", "energy_above_hull_meV_per_atom": 598, "magnetic_order": "none"}, "notes_on_the_results": {"notes": ["Its energy isn't settled. Of the 51 atoms over 5.0 Å away, it moves 13 by more than the 0.5 Å that is allowed. The largest such move is Cu's 1.39 Å, so the supercell may be too small for it, or the crystal unstable. The crystal itself has a lower form, into which the defect lets it relax. With the atom put back, the supercell of 96 atoms relaxes to 46 meV per atom under the crystal, or 4.45 eV in all. There N has moved furthest, by 0.45 Å, and to within 0.1 Å the space group is I-42d. In a supercell of 96 atoms that repeats every 10.4 Å, the calculation gave −0.08 eV for the vacancy on N2, against N₂ molecules. The vacancy is set against the supercell relaxed without it, which lies 4.45 eV under the undistorted crystal. The cell's net moment changed by 1.00 μB. A lone vacancy's energy in this crystal may be very different, so nothing here counts as a value. A learned potential (PET-OMat) finds the crystal itself ready to distort, as DFT does, so DFT started from the undistorted crystal. Other minima weren't looked for, and one may be lower.", "The remaining notes are on the crystal's structure and ground state.", "The crystal's relaxation began in space group I4_1/a with 16 atoms in the primitive cell, and ended within 0.03 Å of the higher symmetry of space group I4_1/amd.", "The crystal's strongest bonds, judged by their lengths, formed chains before its relaxation, and now form a three-dimensional network.", "At its size, the gap in r²SCAN+rVV10 is typically 20 to 40% too narrow, by our tests, and can be under half the real one."]}, "run_times": {"this_property": ["The learned potential PET-OMat, relaxations of a supercell with a vacancy (95 atoms, 2 defect positions): 6.0 min on 16 vCPUs (AMD EPYC).", "r²SCAN+rVV10 relaxation in a fixed cell, 5 runs (8 k-points): from 69 s (95 atoms, spin-polarised, 5 steps) to 2.7 min (95 atoms, spin-polarised, 9 steps) on 16 vCPUs, summing to 9.1 min.", "r²SCAN+rVV10 single point, 6 runs: from 32 s (95 atoms, 8 k-points, spin-polarised) to 88 s (95 atoms, 16 k-points, spin-polarised) on 16 vCPUs (AMD EPYC), summing to 5.5 min.", "r²SCAN+rVV10 single point, 2 runs (16 atoms): 11 s (48 k-points) and 12 s (96 k-points) on 4 vCPUs (Intel Xeon Platinum 8375C).", "Together these used 5.5 vCPU-hours.", "Its runs, timed or not, include those on the perfect crystal, but not any shared ones behind its element's energy."]}}